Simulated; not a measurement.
{"formula": "MgHfO3", "space_group": "R3c", "property": "Seebeck coefficient against doping and temperature", "of": {"carriers": "electrons"}, "method": {"name": "Boltzmann equation at a constant relaxation time, on r²SCAN's bands with spin–orbit coupling", "program": "The DFT code and BoltzTraP2 26.3.1"}, "notes": ["BoltzTraP2 interpolated the bands from 221 k-points that symmetry leaves distinct, and misses further points near the edges by about 1 meV.", "Each mass is that of one parabolic band with as many electrons and the same conductivity or Seebeck coefficient.", "The values without an axis are for grains of all orientations side by side.", "While one sign of carrier conducts, the coefficient depends on how the relaxation time changes with energy, and not on its length. The second set of values has scattering in proportion to the density of states, which in doped crystals missed measurements by more, nearly always falling short, and sometimes had the wrong sign.", "Doping only moves the Fermi level in the static crystal's bands, which is crude at 10²¹ per cm³. Phonon drag and polarons are left out, and whether the crystal can be so doped or so heated isn't calculated.", "The remaining notes are on the crystal's structure and ground state.", "The gap in r²SCAN is typically 20 to 30% too narrow, by our tests."], "caution": "Some of these results are doubtful; see the notes after them.", "structure": {"cell": {"a": 5.262, "c": 14.206}, "sites": [["Mg", "6a", 0, 0, 0], ["Hf", "6a", 0, 0, 0.2106], ["O", "18b", 0.0345, 0.3618, 0.2739]], "relaxed_in": "r²SCAN", "starting_structure": "a calculated one, made by putting other elements into a structure from the Materials Project or the Crystallography Open Database and relaxing it with the learned potential PET-OMat"}, "values": {"net_doping_per_cm3": [1e+18, 1e+19, 1e+20, 1e+21], "seebeck_coefficient_microvolt_per_K": {"300 K": [-757, -559, -363, -178], "600 K": [-826, -628, -430, -233], "900 K": [-860, -661, -463, -265]}, "seebeck_coefficient_with_scattering_by_density_of_states_microvolt_per_K": {"300 K": [-670, -472, -281, -136], "600 K": [-789, -591, -394, -207], "900 K": [-839, -641, -443, -248]}, "seebeck_coefficient_by_axis_microvolt_per_K": {"a": {"300 K": [-759, -561, -365, -178], "600 K": [-824, -626, -428, -230], "900 K": [-855, -657, -458, -260]}, "c": {"300 K": [-747, -549, -355, -181], "600 K": [-840, -641, -443, -249], "900 K": [-882, -684, -486, -289]}}, "conductivity_over_relaxation_time_1e18_per_ohm_m_s": {"300 K": [0.011, 0.11, 1.1, 10], "600 K": [0.0092, 0.092, 0.92, 8.9], "900 K": [0.008, 0.08, 0.8, 7.8]}, "conductivity_over_relaxation_time_by_axis_1e18_per_ohm_m_s": {"a": {"300 K": [0.014, 0.14, 1.4, 13], "600 K": [0.012, 0.12, 1.2, 11], "900 K": [0.01, 0.1, 1.0, 9.8]}, "c": {"300 K": [0.0047, 0.047, 0.46, 4.2], "600 K": [0.0041, 0.041, 0.4, 3.9], "900 K": [0.0038, 0.038, 0.38, 3.8]}}, "fermi_level_above_the_conduction_band_bottom_eV": {"300 K": [-0.16, -0.1, -0.04, 0.04], "600 K": [-0.38, -0.26, -0.14, -0.01], "900 K": [-0.61, -0.44, -0.26, -0.07]}, "conductivity_mass_in_electron_masses": {"300 K": [2.6, 2.6, 2.6, 2.7], "600 K": [3.1, 3.1, 3.1, 3.2], "900 K": [3.5, 3.5, 3.5, 3.6]}, "seebeck_mass_in_electron_masses": {"300 K": [7.7, 7.7, 7.8, 7.9], "600 K": [6.6, 6.6, 6.6, 6.3], "900 K": [5.7, 5.7, 5.7, 5.5]}, "highest_power_factor_over_relaxation_time_1e10_W_per_m_K2_s": {"300 K": 33, "600 K": 48, "900 K": 54}, "doping_at_that_power_factor_per_cm3": {"300 K": 1e+21, "600 K": 1e+21, "900 K": 1e+21}, "seebeck_coefficient_at_that_power_factor_microvolt_per_K": {"300 K": -178, "600 K": -233, "900 K": -265}, "gap_of_these_bands_eV": 5.83}, "ground_state": {"method": "r²SCAN", "program": "dft", "energy_above_hull_meV_per_atom": 32, "magnetic_order": "none"}, "notes_on_the_results": {"notes": ["The bands have a gap of 5.83 eV, against a gap of 5.91 eV without spin–orbit coupling.", "Within 0.3 eV of their bottom, the conduction bands have minima at a point near k = (0.33, 0.33, 0) (6 valleys, in one spin–orbit branch), at a point near k = (0.31, 0.31, 0) (2 valleys, in one spin–orbit branch, 0.04 eV higher), at Γ (one valley, 0.05 eV higher) and at a point near k = (0.37, 0.25, 0.51) (6 valleys, 0.21 eV higher). Here k is in the reciprocal axes of the conventional cell. Valleys with a barrier of under 15 meV between them count as one. Where the coupling parts the spins, a valley that is named for a point may lie beside it.", "The highest power factor is sought among the dopings of 10¹⁷ to 10²¹ per cm³ that give the coefficient the carriers' own sign, and leave the Fermi level within 0.5 eV of the gap. At 300, 600 and 900 K it is still rising at one of those limits."], "on_the_method": {"known_error": "In our only tests with gaps over 1 eV in r²SCAN, on three oxides and TiCoSb, whose gaps reach 2.2 eV, it fell short of all 14 measured coefficients, typically by a third."}}, "run_times": {"this_property": ["r²SCAN+SOC single point with band energies, 2 runs (10 atoms, 108 k-points): 16 s (bands at 44 k-points) and 43 s (bands at 210 k-points) on 16 vCPUs (AMD EPYC).", "r²SCAN+SOC single point with band energies (10 atoms, 108 k-points, bands at 3 k-points): 14 s on 4 vCPUs (AMD EPYC).", "BoltzTraP2, band interpolation and Boltzmann transport (10 atoms, 28 bands, 221 irreducible k-points): 16 s on 4 vCPUs (Intel Xeon).", "BoltzTraP2, band interpolation and search for valleys (10 atoms, 28 bands, 221 irreducible k-points): 3 s on 4 vCPUs (Intel Xeon).", "Together these used 18 vCPU-minutes."]}}